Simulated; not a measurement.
{"formula": "Li2O2", "space_group": "P-6m2", "property": "Raman spectrum", "method": {"name": "harmonic modes at Γ, from force constants, Born charges and Raman tensors by perturbation theory in r²SCAN, with Placzek's formula for a powder's areas at 532 nm and 300 K, off resonance", "program": "The DFT code, with our own scripts for the modes, their symmetries and their areas", "known_error": "In our tests on 40 insulators, half of 110 measured Raman lines were met within 1.4%, and nine in ten within 7%; the line of largest area was the one that is measured strongest in 8 of 10 crystals (whose spectra we took from memory), and no efficiency was set against a measured one."}, "notes": ["Strongest means of largest area. Widths aren't calculated, and a narrow line may stand taller.", "Polar modes are given at their transverse frequencies, with only the Raman area that is scattered near those. Their longitudinal and oblique waves scatter at other frequencies, and are left out of the lines, the total and the shares.", "Stability away from Γ wasn't calculated.", "The remaining notes are on the crystal's structure and ground state.", "The gap in r²SCAN is typically 20 to 30% too narrow, by our tests."], "caution": "Some of these results are doubtful; see the notes after them.", "structure": {"cell": {"a": 3.096, "c": 3.94}, "sites": [["Li", "1a", 0, 0, 0], ["Li", "1d", "1/3", "2/3", 0.5], ["O", "2i", "2/3", "1/3", 0.1934]], "relaxed_in": "r²SCAN", "starting_structure": "a calculated one from the Alexandria database"}, "values": {"lines_allowed_by_symmetry": 4, "strongest_line_cm-1": 840, "strongest_line_percent_of_area": 95, "strongest_line_efficiency_1e-9_per_cm_per_sr": 800, "total_efficiency_1e-9_per_cm_per_sr": 840, "lines": [{"frequency_cm-1": 251, "symmetry": "E″", "area_percent_of_strongest": 5, "kinetic_energy_and_motion": "O 100%; turns O₂ groups"}, {"frequency_cm-1": 285, "symmetry": "E′", "area_percent_of_strongest": "<1", "kinetic_energy_and_motion": "Li 86%"}, {"frequency_cm-1": 535, "symmetry": "E′", "area_percent_of_strongest": "<1", "kinetic_energy_and_motion": "Li 84%, O 16%"}, {"frequency_cm-1": 840, "symmetry": "A1′", "area_percent_of_strongest": 100, "kinetic_energy_and_motion": "O 100%; stretches O–O"}], "optical_modes_by_where_symmetry_allows_them": {"Raman": "A1′ + E″", "infrared": "2A2″", "Raman and infrared": "2E′"}, "mean_electronic_permittivity": 2.74}, "ground_state": {"method": "r²SCAN", "program": "dft", "energy_above_hull_meV_per_atom": 31, "magnetic_order": "none"}, "notes_on_the_results": {"notes": ["With a least direct gap of only 2.91 eV in r²SCAN, the Raman strengths are rough, and in our test a gap of 1.2 eV gave ZnO the wrong strongest line. They grow fast as a gap narrows, so any error in the gap shows in them, and a laser of 2.33 eV that is near the real gap, or above it, gives other strengths, by resonance.", "The remaining notes are on the crystal's structure and ground state.", "The crystal lies 31 meV per atom above another structure of this formula, one from the Materials Project in space group P6_3/mmc."]}, "run_times": {"this_property": ["r²SCAN DFPT Γ-point phonons, permittivity and Born charges with their ground state (4 atoms, 567 k-points, 800-point k-mesh for the field's response in a reduced basis): 30 s on 4 vCPUs (AMD EPYC).", "r²SCAN DFPT Raman tensors and χ⁽²⁾ with their ground state (4 atoms, 384 k-points, 1,960-point k-mesh for the field's response in a reduced basis): 59 s on 16 vCPUs (AMD EPYC).", "Together these used 18 vCPU-minutes."]}}